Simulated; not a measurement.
{"material": "monolayer α-In₂Se₃ (octahedral In down) on Sc(0001)", "family": "contacts to monolayer semiconductors", "design": {"channel": "octa-down-In2Se3", "contact": "Sc", "face": null}, "system": "monolayer α-In₂Se₃ (octahedral In down) on Sc(0001)", "channel": "α-In₂Se₃ (octahedral In down)", "contact": "Sc", "contact_structure": "hcp", "contact_face": "(0001)", "method": "One unstrained sheet on a slab of the contact, relaxed in r²SCAN+rVV10 by our DFT code, with 0.1 eV of Gaussian smearing, from a structure that the learned potential PET-MAD had chosen and relaxed. The free sheet's HSE06 band edges, with spin–orbit shifts from r²SCAN in VASP, are placed by the electrostatic potential at the sheet's innermost atoms. The values are the cells' weighted mean.", "check_against_measurements": {"summary": "Against published spectra of 18 monolayers on clean conductors (such as those of Bruix et al.), hole barriers were 0.20 eV off (root mean square, and 0.64 at worst), and the change from one channel to another 0.13 eV off, while three monolayer transistors' electron barriers (Xing et al. and Liu et al.) were 0.16 to 0.63 eV under the calculated ones. The change from one contact to another is much less sure: in those spectra it was 0.23 eV off, no better than predicting no change (0.20), and in devices, mostly of thicker flakes that were calculated as one sheet, it was 0.34 eV off against 0.42, a gain that rests on one laboratory's series, with only 5 of 14 large calculated changes measured at half their size or more. One more measured contact gave no result, as its relaxation didn't settle. A later comparison, with one spectrum each of MoSSe, WSSe, PtTe₂, phosphorene, arsenene and PbI₂ (such as that of Sakano et al.), was worse: their hole barriers were 0.38 eV off (0.73 for phosphorene), and a change of channel 0.41 eV, against 0.73 for predicting none. Beyond those, only the dichalcogenides of Mo and W, PtSe₂, InSe and GaSe were compared. The other properties, the metallic compounds and most of the other contacts weren't.", "properties": {"electron barrier": {"bar": "missed, with an error of 0.23 eV in a change of contact in spectra, against 0.20 for predicting no change, though it met the bar in devices and, over all the spectra, for a change of channel", "least_change_taken_as_resolved": "0.45 eV"}, "hole barrier": {"bar": "missed, with an error of 0.23 eV in a change of contact in spectra, against 0.20 for predicting no change, though it met the bar in devices and, over all the spectra, for a change of channel", "least_change_taken_as_resolved": "0.45 eV"}}, "failed": {"a barrier's change between two contacts, against spectra": "an error in a change of 0.23 eV, against a bar of 0.40 and 0.20 for predicting no change, though it beat that against devices"}}, "limits": "This is an ideal, clean and static contact to an undoped sheet, unlike a metal that is evaporated straight onto one. The free sheet's edges are moved rigidly, which leaves out the contact's screening of the gap and the mixing of their states. Barriers read from transistors can be far lower. Only pure Fe, Co and Ni have spin, and no charge density wave is looked for, though a contact's free top layer can relax into one. The sheet can shift one thin slab's work function by up to about 0.3 eV.", "notes": ["its edges are moved with the potential at its middle, so once carriers enter a band that lies on one side, the barriers can be off by about 0.3 eV"], "caution": "Some of these results are doubtful; see the notes after them.", "definitions": "The electron barrier is the sheet's conduction edge less the Fermi level, and the hole barrier the Fermi level less its valence edge. The spacing is between the two facing planes of atoms. The work of separation parts the two without letting either relax.", "free_sheet": {"structure": "α", "lattice_A": [4.028, 4.028], "ionisation_energy_eV": 6.893, "electron_affinity_eV": 5.355}, "values": {"electron_barrier_eV": -0.008, "hole_barrier_eV": 1.546, "work_function_of_slab_underside_eV": 3.564, "vacuum_level_change_on_adding_sheet_eV": 0.62, "rigid_work_of_separation_J_per_m2": 7.192, "spacing_between_outer_planes_A": 1.285}, "cells": [{"contact_thickness": "4 planes", "contact_strains": [0.0096, 0.0096], "area_A2": 126.45, "weight": 0.5, "values": {"electron_barrier_eV": -0.06, "hole_barrier_eV": 1.598, "work_function_of_slab_underside_eV": 3.552, "vacuum_level_change_on_adding_sheet_eV": 0.586, "rigid_work_of_separation_J_per_m2": 7.302, "spacing_between_outer_planes_A": 1.217}, "largest_force_eV_per_A": 0.029, "structure_from_learned_potential": {"cell_A": [[12.083, 0.0, 0.0], [-6.042, 10.465, 0.0], [0.0, 0.0, 31.761]], "symbols": ["Se", "In", "Se", "In", "Se", "Se", "In", "Se", "In", "Se", "Se", "In", "Se", "In", "Se", "Se", "In", "Se", "In", "Se", "Se", "In", "Se", "In", "Se", "Se", "In", "Se", "In", "Se", "Se", "In", "Se", "In", "Se", "Se", "In", "Se", "In", "Se", "Se", "In", "Se", "In", "Se", "Sc", "Sc", "Sc", "Sc", "Sc", "Sc", "Sc", "Sc", "Sc", "Sc", "Sc", "Sc", "Sc", "Sc", "Sc", "Sc", "Sc", "Sc", "Sc", "Sc", "Sc", "Sc", "Sc", "Sc", "Sc", "Sc", "Sc", "Sc", "Sc", "Sc", "Sc", "Sc", "Sc", "Sc", "Sc", "Sc", "Sc", "Sc", "Sc", "Sc", "Sc", "Sc", "Sc", "Sc", "Sc", "Sc", "Sc", "Sc", "Sc", "Sc", "Sc", "Sc"], "positions_A": [[7.411, 5.685, 24.516], [7.554, 8.028, 23.313], [7.62, 7.882, 20.782], [9.646, 6.727, 19.162], [7.611, 6.169, 16.009], [5.492, 9.1, 24.551], [5.558, 11.541, 23.65], [5.715, 11.448, 21.128], [7.47, 10.189, 19.151], [5.426, 9.094, 16.121], [3.468, 12.665, 24.762], [3.536, 15.032, 23.63], [3.613, 15.025, 21.085], [5.64, 13.794, 19.792], [3.462, 12.443, 14.633], [11.647, 5.802, 24.663], [11.57, 8.031, 23.215], [11.668, 8.022, 20.688], [13.645, 6.87, 18.987], [11.776, 5.188, 16.459], [9.586, 9.273, 24.413], [9.529, 11.524, 23.008], [9.627, 11.496, 20.487], [11.778, 10.325, 18.961], [9.637, 9.35, 16.612], [7.711, 12.713, 24.567], [7.54, 15.047, 23.362], [7.757, 15.07, 20.827], [9.524, 13.873, 18.841], [7.127, 12.321, 16.593], [15.77, 5.791, 24.148], [15.67, 8.147, 22.951], [15.781, 8.189, 20.387], [17.818, 6.887, 18.855], [15.392, 5.377, 16.164], [13.67, 9.2, 24.311], [13.674, 11.59, 23.205], [13.762, 11.532, 20.663], [15.963, 10.723, 19.057], [13.293, 9.249, 16.179], [11.554, 12.762, 24.198], [11.692, 15.03, 22.835], [11.843, 14.882, 20.284], [14.171, 13.758, 18.999], [11.617, 12.907, 16.446], [-0.036, 0.618, 14.598], [3.258, 0.959, 14.971], [1.318, 3.721, 14.779], [-1.992, 5.898, 14.653], [-4.141, 8.498, 14.876], [6.605, 1.038, 14.604], [4.442, 3.732, 14.477], [1.518, 6.822, 14.998], [-0.888, 8.859, 14.548], [10.734, 2.797, 17.046], [7.531, 3.949, 14.787], [5.15, 6.81, 14.93], [3.221, 9.646, 14.678], [-0.465, 1.878, 12.069], [2.788, 2.683, 12.069], [0.465, 5.098, 12.069], [-1.859, 7.513, 12.069], [-4.183, 9.928, 12.069], [6.042, 3.488, 12.069], [3.718, 5.903, 12.069], [1.394, 8.318, 12.069], [5.112, 0.268, 12.069], [9.295, 4.293, 12.069], [6.971, 6.708, 12.069], [4.648, 9.123, 12.069], [8.366, 1.073, 12.069], [0.0, 0.0, 9.501], [3.253, 0.805, 9.501], [0.93, 3.22, 9.501], [-1.394, 5.635, 9.501], [-3.718, 8.05, 9.501], [6.506, 1.61, 9.501], [4.183, 4.025, 9.501], [1.859, 6.44, 9.501], [-0.465, 8.855, 9.501], [9.76, 2.415, 9.501], [7.436, 4.83, 9.501], [5.112, 7.245, 9.501], [2.788, 9.66, 9.501], [-0.465, 1.878, 7.0], [2.788, 2.683, 7.0], [0.465, 5.098, 7.0], [-1.859, 7.513, 7.0], [-4.183, 9.928, 7.0], [6.042, 3.488, 7.0], [3.718, 5.903, 7.0], [1.394, 8.318, 7.0], [5.112, 0.268, 7.0], [9.295, 4.293, 7.0], [6.971, 6.708, 7.0], [4.648, 9.123, 7.0], [8.366, 1.073, 7.0]]}, "structure_after_dft": {"cell_A": [[12.083, 0.0, 0.0], [-6.042, 10.465, 0.0], [0.0, 0.0, 31.761]], "symbols": ["Se", "In", "Se", "In", "Se", "Se", "In", "Se", "In", "Se", "Se", "In", "Se", "In", "Se", "Se", "In", "Se", "In", "Se", "Se", "In", "Se", "In", "Se", "Se", "In", "Se", "In", "Se", "Se", "In", "Se", "In", "Se", "Se", "In", "Se", "In", "Se", "Se", "In", "Se", "In", "Se", "Sc", "Sc", "Sc", "Sc", "Sc", "Sc", "Sc", "Sc", "Sc", "Sc", "Sc", "Sc", "Sc", "Sc", "Sc", "Sc", "Sc", "Sc", "Sc", "Sc", "Sc", "Sc", "Sc", "Sc", "Sc", "Sc", "Sc", "Sc", "Sc", "Sc", "Sc", "Sc", "Sc", "Sc", "Sc", "Sc", "Sc", "Sc", "Sc", "Sc", "Sc", "Sc", "Sc", "Sc", "Sc", "Sc", "Sc", "Sc", "Sc", "Sc", "Sc", "Sc"], "positions_A": [[7.609, 5.762, 24.524], [7.766, 8.138, 23.382], [7.641, 7.992, 20.879], [9.612, 6.882, 19.158], [7.576, 6.247, 15.975], [5.66, 9.252, 24.512], [5.744, 11.689, 23.573], [5.777, 11.622, 21.048], [7.438, 10.202, 19.112], [5.367, 9.143, 16.144], [3.657, 12.777, 24.726], [3.754, 15.144, 23.604], [3.696, 15.18, 21.084], [5.633, 13.946, 19.655], [3.518, 12.457, 14.522], [11.881, 5.917, 24.589], [11.768, 8.149, 23.138], [11.723, 8.142, 20.614], [13.709, 7.003, 18.936], [11.805, 5.314, 16.41], [9.82, 9.37, 24.442], [9.73, 11.615, 23.027], [9.618, 11.522, 20.509], [11.776, 10.487, 18.967], [9.616, 9.584, 16.665], [7.886, 12.854, 24.511], [7.729, 15.148, 23.22], [7.799, 15.172, 20.685], [9.605, 13.843, 18.823], [7.08, 12.363, 16.64], [15.954, 5.912, 24.011], [15.888, 8.284, 22.863], [15.813, 8.356, 20.319], [17.892, 7.007, 18.867], [15.437, 5.427, 16.117], [13.869, 9.325, 24.214], [13.889, 11.717, 23.124], [13.807, 11.701, 20.584], [16.004, 10.908, 19.03], [13.259, 9.257, 16.275], [11.765, 12.855, 24.163], [11.913, 15.125, 22.814], [11.871, 14.983, 20.27], [14.215, 13.997, 18.976], [11.935, 13.09, 16.609], [0.001, 0.651, 14.6], [3.121, 0.969, 14.745], [1.384, 3.768, 14.857], [-2.08, 5.937, 14.678], [-4.154, 8.583, 14.912], [6.557, 1.063, 14.669], [4.559, 3.687, 14.568], [1.495, 6.859, 15.003], [-0.944, 8.9, 14.659], [10.701, 2.951, 16.882], [7.628, 3.928, 14.961], [5.164, 6.898, 14.869], [3.175, 9.715, 14.734], [-0.465, 1.878, 12.102], [2.788, 2.683, 12.102], [0.465, 5.098, 12.102], [-1.859, 7.513, 12.102], [-4.183, 9.928, 12.102], [6.042, 3.488, 12.102], [3.718, 5.903, 12.102], [1.394, 8.318, 12.102], [5.112, 0.268, 12.102], [9.295, 4.293, 12.102], [6.971, 6.708, 12.102], [4.648, 9.123, 12.102], [8.366, 1.073, 12.102], [0.0, 0.0, 9.513], [3.253, 0.805, 9.513], [0.93, 3.22, 9.513], [-1.394, 5.635, 9.513], [-3.718, 8.05, 9.513], [6.506, 1.61, 9.513], [4.183, 4.025, 9.513], [1.859, 6.44, 9.513], [-0.465, 8.855, 9.513], [9.76, 2.415, 9.513], [7.436, 4.83, 9.513], [5.112, 7.245, 9.513], [2.788, 9.66, 9.513], [-0.465, 1.878, 7.025], [2.788, 2.683, 7.025], [0.465, 5.098, 7.025], [-1.859, 7.513, 7.025], [-4.183, 9.928, 7.025], [6.042, 3.488, 7.025], [3.718, 5.903, 7.025], [1.394, 8.318, 7.025], [5.112, 0.268, 7.025], [9.295, 4.293, 7.025], [6.971, 6.708, 7.025], [4.648, 9.123, 7.025], [8.366, 1.073, 7.025]]}}, {"contact_thickness": "5 planes", "contact_strains": [0.0096, 0.0096], "area_A2": 126.45, "weight": 0.5, "values": {"electron_barrier_eV": 0.044, "hole_barrier_eV": 1.493, "work_function_of_slab_underside_eV": 3.577, "vacuum_level_change_on_adding_sheet_eV": 0.653, "rigid_work_of_separation_J_per_m2": 7.081, "spacing_between_outer_planes_A": 1.353}, "largest_force_eV_per_A": 0.033, "structure_from_learned_potential": {"cell_A": [[12.083, 0.0, 0.0], [-6.042, 10.465, 0.0], [0.0, 0.0, 34.537]], "symbols": ["Se", "In", "Se", "In", "Se", "Se", "In", "Se", "In", "Se", "Se", "In", "Se", "In", "Se", "Se", "In", "Se", "In", "Se", "Se", "In", "Se", "In", "Se", "Se", "In", "Se", "In", "Se", "Se", "In", "Se", "In", "Se", "Se", "In", "Se", "In", "Se", "Se", "In", "Se", "In", "Se", "Sc", "Sc", "Sc", "Sc", "Sc", "Sc", "Sc", "Sc", "Sc", "Sc", "Sc", "Sc", "Sc", "Sc", "Sc", "Sc", "Sc", "Sc", "Sc", "Sc", "Sc", "Sc", "Sc", "Sc", "Sc", "Sc", "Sc", "Sc", "Sc", "Sc", "Sc", "Sc", "Sc", "Sc", "Sc", "Sc", "Sc", "Sc", "Sc", "Sc", "Sc", "Sc", "Sc", "Sc", "Sc", "Sc", "Sc", "Sc", "Sc", "Sc", "Sc", "Sc", "Sc", "Sc", "Sc", "Sc", "Sc", "Sc", "Sc", "Sc", "Sc", "Sc", "Sc", "Sc", "Sc"], "positions_A": [[8.311, 1.969, 27.147], [8.324, 4.338, 26.016], [8.337, 4.346, 23.468], [10.552, 3.553, 21.974], [8.098, 2.0, 18.882], [6.219, 5.504, 27.05], [6.322, 7.767, 25.693], [6.343, 7.685, 23.145], [8.626, 6.619, 21.761], [6.063, 5.481, 19.188], [4.338, 9.016, 26.923], [4.28, 11.399, 25.786], [4.329, 11.466, 23.233], [6.331, 10.134, 21.685], [4.168, 8.698, 18.856], [12.257, 1.859, 27.365], [12.307, 4.311, 26.481], [12.464, 4.215, 23.953], [14.2, 2.993, 21.981], [11.895, 1.984, 19.064], [10.205, 5.451, 27.537], [10.313, 7.762, 26.283], [10.365, 7.775, 23.747], [12.38, 6.494, 22.468], [10.197, 5.364, 17.318], [8.169, 8.902, 27.232], [8.259, 11.268, 26.063], [8.306, 11.11, 23.537], [10.354, 9.99, 21.868], [8.139, 9.376, 18.947], [16.326, 2.029, 27.205], [16.279, 4.296, 25.838], [16.353, 4.275, 23.302], [18.478, 3.089, 21.729], [16.425, 2.001, 19.174], [14.455, 5.503, 27.374], [14.257, 7.793, 26.082], [14.438, 7.846, 23.544], [16.212, 6.612, 21.598], [14.097, 4.923, 19.156], [12.332, 9.013, 27.392], [12.276, 11.272, 25.988], [12.337, 11.266, 23.459], [14.324, 10.14, 21.75], [12.607, 8.184, 19.28], [-0.047, -0.16, 17.586], [3.105, 0.746, 17.327], [1.079, 3.305, 17.252], [-0.431, 5.713, 19.718], [-3.582, 7.592, 17.19], [6.13, 1.669, 17.222], [4.188, 4.137, 17.618], [2.139, 6.895, 17.456], [-0.574, 8.924, 17.115], [10.046, 2.554, 17.29], [7.523, 4.51, 17.357], [5.353, 7.061, 17.228], [2.441, 10.064, 17.563], [-0.465, 1.878, 14.704], [2.788, 2.683, 14.704], [0.465, 5.098, 14.704], [-1.859, 7.513, 14.704], [-4.183, 9.928, 14.704], [6.042, 3.488, 14.704], [3.718, 5.903, 14.704], [1.394, 8.318, 14.704], [5.112, 0.268, 14.704], [9.295, 4.293, 14.704], [6.971, 6.708, 14.704], [4.648, 9.123, 14.704], [8.366, 1.073, 14.704], [0.0, 0.0, 12.104], [3.253, 0.805, 12.104], [0.93, 3.22, 12.104], [-1.394, 5.635, 12.104], [-3.718, 8.05, 12.104], [6.506, 1.61, 12.104], [4.183, 4.025, 12.104], [1.859, 6.44, 12.104], [-0.465, 8.855, 12.104], [9.76, 2.415, 12.104], [7.436, 4.83, 12.104], [5.112, 7.245, 12.104], [2.788, 9.66, 12.104], [-0.465, 1.878, 9.504], [2.788, 2.683, 9.504], [0.465, 5.098, 9.504], [-1.859, 7.513, 9.504], [-4.183, 9.928, 9.504], [6.042, 3.488, 9.504], [3.718, 5.903, 9.504], [1.394, 8.318, 9.504], [5.112, 0.268, 9.504], [9.295, 4.293, 9.504], [6.971, 6.708, 9.504], [4.648, 9.123, 9.504], [8.366, 1.073, 9.504], [0.0, 0.0, 7.0], [3.253, 0.805, 7.0], [0.93, 3.22, 7.0], [-1.394, 5.635, 7.0], [-3.718, 8.05, 7.0], [6.506, 1.61, 7.0], [4.183, 4.025, 7.0], [1.859, 6.44, 7.0], [-0.465, 8.855, 7.0], [9.76, 2.415, 7.0], [7.436, 4.83, 7.0], [5.112, 7.245, 7.0], [2.788, 9.66, 7.0]]}, "structure_after_dft": {"cell_A": [[12.083, 0.0, 0.0], [-6.042, 10.465, 0.0], [0.0, 0.0, 34.537]], "symbols": ["Se", "In", "Se", "In", "Se", "Se", "In", "Se", "In", "Se", "Se", "In", "Se", "In", "Se", "Se", "In", "Se", "In", "Se", "Se", "In", "Se", "In", "Se", "Se", "In", "Se", "In", "Se", "Se", "In", "Se", "In", "Se", "Se", "In", "Se", "In", "Se", "Se", "In", "Se", "In", "Se", "Sc", "Sc", "Sc", "Sc", "Sc", "Sc", "Sc", "Sc", "Sc", "Sc", "Sc", "Sc", "Sc", "Sc", "Sc", "Sc", "Sc", "Sc", "Sc", "Sc", "Sc", "Sc", "Sc", "Sc", "Sc", "Sc", "Sc", "Sc", "Sc", "Sc", "Sc", "Sc", "Sc", "Sc", "Sc", "Sc", "Sc", "Sc", "Sc", "Sc", "Sc", "Sc", "Sc", "Sc", "Sc", "Sc", "Sc", "Sc", "Sc", "Sc", "Sc", "Sc", "Sc", "Sc", "Sc", "Sc", "Sc", "Sc", "Sc", "Sc", "Sc", "Sc", "Sc", "Sc", "Sc"], "positions_A": [[8.407, 2.003, 27.0], [8.433, 4.373, 25.868], [8.397, 4.351, 23.332], [10.638, 3.584, 21.844], [8.094, 1.934, 19.032], [6.307, 5.527, 26.876], [6.448, 7.802, 25.545], [6.489, 7.688, 22.999], [8.842, 6.637, 21.742], [5.953, 5.432, 19.211], [4.48, 9.043, 26.809], [4.393, 11.422, 25.676], [4.395, 11.506, 23.133], [6.454, 10.204, 21.631], [4.244, 8.706, 18.848], [12.322, 1.909, 27.3], [12.404, 4.342, 26.356], [12.537, 4.227, 23.839], [14.204, 2.86, 21.827], [11.85, 1.967, 19.035], [10.299, 5.455, 27.441], [10.399, 7.809, 26.284], [10.443, 7.829, 23.754], [12.426, 6.542, 22.444], [10.313, 5.335, 17.228], [8.226, 8.896, 27.216], [8.365, 11.288, 26.102], [8.353, 11.117, 23.6], [10.326, 10.035, 21.838], [8.195, 9.469, 18.867], [16.464, 2.089, 27.12], [16.366, 4.316, 25.675], [16.356, 4.265, 23.143], [18.492, 3.128, 21.603], [16.461, 2.043, 19.249], [14.56, 5.511, 27.258], [14.363, 7.832, 26.032], [14.492, 7.877, 23.506], [16.267, 6.676, 21.543], [13.968, 4.926, 19.212], [12.438, 9.069, 27.34], [12.371, 11.291, 25.863], [12.402, 11.297, 23.341], [14.413, 10.149, 21.674], [12.659, 8.309, 19.299], [-0.028, -0.148, 17.573], [3.163, 0.862, 17.305], [0.939, 3.4, 17.243], [-0.507, 5.939, 19.668], [-3.528, 7.609, 17.205], [6.186, 1.736, 17.298], [4.085, 4.156, 17.649], [2.131, 6.899, 17.455], [-0.556, 8.948, 17.106], [9.928, 2.533, 17.339], [7.473, 4.604, 17.313], [5.358, 7.048, 17.201], [2.423, 9.996, 17.582], [-0.465, 1.878, 14.734], [2.788, 2.683, 14.734], [0.465, 5.098, 14.734], [-1.859, 7.513, 14.734], [-4.183, 9.928, 14.734], [6.042, 3.488, 14.734], [3.718, 5.903, 14.734], [1.394, 8.318, 14.734], [5.112, 0.268, 14.734], [9.295, 4.293, 14.734], [6.971, 6.708, 14.734], [4.648, 9.123, 14.734], [8.366, 1.073, 14.734], [0.0, 0.0, 12.164], [3.253, 0.805, 12.164], [0.93, 3.22, 12.164], [-1.394, 5.635, 12.164], [-3.718, 8.05, 12.164], [6.506, 1.61, 12.164], [4.183, 4.025, 12.164], [1.859, 6.44, 12.164], [-0.465, 8.855, 12.164], [9.76, 2.415, 12.164], [7.436, 4.83, 12.164], [5.112, 7.245, 12.164], [2.788, 9.66, 12.164], [-0.465, 1.878, 9.571], [2.788, 2.683, 9.571], [0.465, 5.098, 9.571], [-1.859, 7.513, 9.571], [-4.183, 9.928, 9.571], [6.042, 3.488, 9.571], [3.718, 5.903, 9.571], [1.394, 8.318, 9.571], [5.112, 0.268, 9.571], [9.295, 4.293, 9.571], [6.971, 6.708, 9.571], [4.648, 9.123, 9.571], [8.366, 1.073, 9.571], [0.0, 0.0, 7.077], [3.253, 0.805, 7.077], [0.93, 3.22, 7.077], [-1.394, 5.635, 7.077], [-3.718, 8.05, 7.077], [6.506, 1.61, 7.077], [4.183, 4.025, 7.077], [1.859, 6.44, 7.077], [-0.465, 8.855, 7.077], [9.76, 2.415, 7.077], [7.436, 4.83, 7.077], [5.112, 7.245, 7.077], [2.788, 9.66, 7.077]]}}], "notes_on_the_results": {"notes": ["in the first cell, the contact's top atoms have rearranged, by up to 2.20 Å over the learned potential's relaxation and DFT's, while the slab's underside was held flat, so the barriers and the step in the vacuum level include any change that this makes in the contact", "in the first cell, the atoms of the sheet's lowest plane lie from −0.41 to 1.73 Å over the contact's top plane, and the barriers are means over places that differ by up to 0.38 eV", "in the second cell, the contact's top atoms have rearranged, by up to 2.30 Å over the learned potential's relaxation and DFT's, while the slab's underside was held flat, so the barriers and the step in the vacuum level include any change that this makes in the contact", "in the second cell, the atoms of the sheet's lowest plane lie from −0.31 to 1.77 Å over the contact's top plane, and the barriers are means over places that differ by up to 0.38 eV", "the sheet is polar, so its ionisation energy and affinity are those of the side that faces the contact; on the free sheet's far side the vacuum level differs from that side's by −1.36 eV, in r²SCAN", "in the slab's own method the sheet's conduction edge lies at −0.14 eV from the Fermi level, so with 0.1 eV of smearing electrons enter that band and hold the Fermi level there; the electron barrier uses HSE06's edge with its spin–orbit shift, which lies at +0.13 eV from that one", "a bond in the sheet has changed by over 10%, so the barriers only say where the free sheet's edges would lie"]}, "run_times": ["starting structure from the learned potential PET-MAD, 2 runs (97 to 110 atoms): 82 to 105 s each on 16 vCPUs (AMD EPYC, Intel Xeon).", "r²SCAN+rVV10 relaxation in our DFT code, 2 runs (97 to 110 atoms): 741 to 874 s each on 60 vCPUs (AMD EPYC).", "r²SCAN+rVV10 single point in our DFT code, 2 runs (97 to 110 atoms): 312 to 315 s each on 60 vCPUs (AMD EPYC).", "r²SCAN+rVV10 single points on the whole and its two parts in our DFT code, 2 runs (97 to 110 atoms): 306 to 327 s each on 60 vCPUs (AMD EPYC)."]}